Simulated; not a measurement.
{"formula": "LiSrAl3N4", "space_group": "P-1", "property": "the gap in a hybrid made for molecules, with unscreened exchange at long range", "method": {"name": "a long-range corrected hybrid, starting from the crystal as relaxed in r²SCAN", "program": "dft", "settings": {"hybrid": "CAM-B3LYP"}, "run_in": "CAM-B3LYP", "as_run": ["The DFT code calculated the crystal as relaxed in r²SCAN, with no atom moved, in CAM-B3LYP, which has 19% exact exchange at short range and 65% at long range, with parameters fitted to molecules."], "in_general": "CAM-B3LYP (Yanai et al., 2004) and LC-ωPBE (Vydrov and Scuseria, 2006) lack a crystal's screening. Spin–orbit coupling and zero-point motion are left out. Allowing for those, in our tests CAM-B3LYP's gaps were 1 to 3 eV too wide in semiconductors and main-group oxides, and LC-ωPBE's 4 to 5, reaching 5 and 7 with partly filled d shells. CAM-B3LYP was within about 1 eV in alkali halides and alkaline-earth fluorides. The DFT code gives the levels and the moments. Our own scripts find the band edges, taking levels between the k-mesh's points from a like hybrid of shorter range."}, "notes": ["The DFT code calculated the crystal as relaxed in r²SCAN, with no atom moved, in CAM-B3LYP, which has 19% exact exchange at short range and 65% at long range, with parameters fitted to molecules."], "values": {"band_gap_by_CAM-B3LYP_in_eV": 7.27}, "structure": {"cell": {"a": 5.838, "b": 7.473, "c": 9.917, "alpha": 83.63, "beta": 76.83, "gamma": 79.59}, "sites": [["Li", "2i", 0.0313, 0.1738, 0.3881], ["Li", "2i", 0.2897, 0.3203, 0.8552], ["Sr", "2i", 0.4762, 0.1159, 0.1283], ["Sr", "2i", 0.4957, 0.366, 0.3727], ["Al", "2i", 0.031, 0.939, 0.1244], ["Al", "2i", 0.0524, 0.4543, 0.6232], ["Al", "2i", 0.0635, 0.7035, 0.8669], ["Al", "2i", 0.3216, 0.057, 0.6003], ["Al", "2i", 0.325, 0.5597, 0.1019], ["Al", "2i", 0.3318, 0.7915, 0.3525], ["N", "2i", 0.1144, 0.4171, 0.2202], ["N", "2i", 0.1263, 0.145, 0.9957], ["N", "2i", 0.1507, 0.6324, 0.4716], ["N", "2i", 0.1589, 0.9093, 0.7387], ["N", "2i", 0.3018, 0.7908, 0.1674], ["N", "2i", 0.331, 0.2952, 0.6438], ["N", "2i", 0.3373, 0.0228, 0.4117], ["N", "2i", 0.3488, 0.5686, 0.9075]], "relaxed_in": "r²SCAN", "starting_structure": "a calculated one from the Materials Project"}, "notes_on_the_results": {"notes": ["Band gap (CAM-B3LYP): 7.27 eV, indirect, from a point near k = (0.13, 0.33, 0.5) to the zone-boundary point k = (0.5, 0.5, 0.5). The least direct gap is 7.54 eV, at a point near k = (0.22, 0.39, 0.54). r²SCAN's own gap is 3.45 eV, and its least direct gap is 3.65 eV. Here k is in the reciprocal axes of the conventional cell."]}, "run_times": {"this_calculation": ["CAM-B3LYP single point (36 atoms, 18 k-points): 2.8 min on 16 vCPUs (Intel Xeon).", "The DFT code, double-range-separated hybrid single point with band energies (36 atoms, 18 k-points, bands at 8 k-points): 5.3 min on 16 vCPUs (Intel Xeon).", "Together these used 2.2 vCPU-hours."]}}